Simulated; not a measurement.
{"material": "amorphous Zr₂Al₂O₇", "defect": "Hf in place of Zr", "method": "These results are calculated by density functional theory, in the hybrid HSE06 unless a key names another functional. The film is modelled by 6 periodic cells, with no surface, which were chosen from 8 for a low energy and a wide gap. First the learned potential PET-MAD-S 1.6 quenched them from the melt at about 60 K/ps, with springs to keep hot anions from pairing. r²SCAN then aged each by keeping whichever of over 100 local disturbances lowered it, and r²SCAN+rVV10 relaxed it to zero stress. Plain r²SCAN then relaxed its atoms once more. Each site is a random Zr atom of a cell. The film only relaxes about the defect, and isn't melted or annealed with it, so an impurity that was there during growth may be bonded otherwise. Our plane-wave PAW DFT code relaxed each charge at fixed volume and spin, first in r²SCAN (500 eV) from distorted starts and from the neighbouring charges' structures, and then in HSE06 (450 eV) from the best of those, at Γ. Spin–orbit coupling and zero-point motion are left out. Charged cells have Kumagai and Oba's correction, and vertical levels that of Gake et al., both in our own code, with the film's dielectric constants from perturbation theory in r²SCAN, at Γ in one to three of its cells.", "known_error": "In our tests, mostly on vacancies, H and main-group guests in oxides and nitrides, a site's thermodynamic level in HSE06 moved by 0.05 eV in VASP at the same structures (root mean square), by 0.2 in a cell four times as large, and by 0.2 with 60% more starts, which moved a mean of six sites by 0.1. Most hardly moved, and a few by 1 eV or more. Those starts moved HSE06's vertical levels by 0.4 eV, and formation energies in both HSE06 and r²SCAN by 0.2, apart from two sites in Si₃N₄. Where we compared them, HSE06's gaps of such cells lay from about 1.5 eV under measured ones (SiO₂ and AlN) to about 1 over (Nb₂O₅), so whether a level near an edge is in a real film's gap isn't settled.", "check_against_measurements": "In HSE06, eleven vertical levels in amorphous oxides were 0.9 eV from measured absorption, photoemission and detrapping energies (root mean square), which misses our bar of 0.6, though an absorption also has the attraction that these leave out. The error in a change was 1.2 eV, against 2.1 for predicting none. HSE06's thermodynamic levels in two silicate glasses failed against redox potentials in melts: under 80% of pairs were in order, and changes were worse than predicting none. A melt compensates each charge and these cells don't, and the errors follow the defect's charge, by about 1 eV for each unit.", "definitions": "A level is the Fermi level at which two relaxed charges are equal in energy, whatever barrier lies between them. A vertical level keeps the atoms of its first charge, and has no attraction between electron and hole. Each method's edges are its own highest filled and lowest empty levels of the same cell with nothing added. They can be tail states, and they and the film's own traps can lie on the miscoordinated atoms that a fast quench leaves. U is the level at which a charge gains an electron less that at which it loses one. It is given only at sites where every carrier is on or beside the defect, and the spin on the Hf changes in both steps with no bond between anions made or broken, so its mean needn't be the difference of the mean levels. A carrier counts as spread if under about half of it lies in a sphere of 15 atoms' volume. So small a cell can't hold a shallow, hydrogen-like state. A state with no unpaired electron is spin-restricted. Each method has its own state of each charge, which is the lowest that it found, except that one with a spread carrier has to be 0.7 eV lower to count, and one with a carrier trapped elsewhere 0.5 eV. Charges that weren't tried can be lower, as the film itself can trap further carriers. A bond is any contact within 0.45 Å of the covalent radii's sum that no third atom bridges at over 80°. Formation energies have the Fermi level at the method's own valence edge, and exchange atoms with hcp Hf and ω-Zr. They leave out what the glass itself gained, where undoing the defect shows a gain. If the Hf held all the change, its formal valence would be the charge plus 4. An atom's spin or share is that in its Voronoi cell.", "charges_tried": ["+1", "0", "−1"], "site": "6 of 6", "place_angstrom": [4.57, 1.44, 9.24], "bonds_of_the_Zr_that_was_there_in_r2scan": "O at 1.99, O at 2.07, O at 2.19, O at 2.25, O at 2.26, O at 2.42, O at 2.42 Å", "the_host_cells_atoms_by_number_of_bonds_in_r2scan": {"Al": {"4": 12, "5": 7, "6": 1}, "O": {"2": 2, "3": 62, "4": 5, "5": 1}, "Zr": {"5": 2, "6": 11, "7": 6, "8": 1}}, "structure_before_relaxing_made_from_the_r2scan_host": {"lattice_angstrom": [[11.048, -0.117, -0.36], [-0.117, 11.041, 0.111], [-0.36, 0.111, 11.042]], "positions_angstrom": {"Al1": [9.02, 8.22, 4.74], "Al2": [2.65, 10.62, 2.35], "Al3": [5.67, 11.03, 6.75], "Al4": [3.94, 6.44, 6.28], "Al5": [9.62, 8.71, 8.34], "Al6": [8.91, 4.61, 0.63], "Al7": [7.13, 10.67, 3.68], "Al8": [0.46, 10.47, 6.82], "Al9": [2.37, 8.99, 0.42], "Al10": [9.7, 0.18, 9.19], "Al11": [9.42, 9.19, 0.56], "Al12": [5.94, 4.72, 7.82], "Al13": [8.61, 5.56, 3.72], "Al14": [2.95, 0.6, 6.79], "Al15": [5.96, 3.73, -0.02], "Al16": [3.17, 3.67, 6.39], "Al17": [4.29, 1.49, 4.34], "Al18": [1.43, 1.29, 10.84], "Al19": [8.94, 4.15, 6.28], "Al20": [6.25, 3.6, 3.49], "O21": [9.26, 1.82, 7.86], "O22": [4.35, 4.64, -0.03], "O23": [7.74, 8.59, 0.64], "O24": [0.22, 1.42, 3.34], "O25": [2.82, 5.28, 5.41], "O26": [0.23, 1.05, 9.61], "O27": [1.49, 5.88, 9.6], "O28": [1.78, 10.68, 0.77], "O29": [10.72, 8.59, 4.51], "O30": [8.55, 9.6, 3.78], "O31": [1.68, 7.55, 1.0], "O32": [3.62, 2.22, 7.44], "O33": [5.72, 3.59, 1.79], "O34": [7.41, 3.96, 7.15], "O35": [0.45, 3.9, 3.93], "O36": [10.13, 4.37, 7.55], "O37": [9.65, 5.37, 5.15], "O38": [1.59, 2.4, 1.07], "O39": [5.91, 9.32, 3.54], "O40": [2.02, 10.0, 6.14], "O41": [4.87, 10.57, 10.47], "O42": [3.09, 2.7, 4.82], "O43": [5.23, 8.0, 10.44], "O44": [5.68, 3.58, 9.15], "O45": [5.26, 7.21, 1.98], "O46": [4.41, 4.82, 7.06], "O47": [6.75, -0.06, 1.81], "O48": [1.39, 3.78, 6.79], "O49": [5.86, 2.08, 4.12], "O50": [8.96, 2.95, 1.48], "O51": [6.36, 1.15, 7.88], "O52": [6.65, 2.02, -0.24], "O53": [7.15, 5.06, 0.29], "O54": [8.7, 8.13, 6.46], "O55": [7.9, 3.97, 3.88], "O56": [1.0, 6.65, 3.8], "O57": [8.74, 3.92, 9.99], "O58": [5.43, 5.19, 3.74], "O59": [5.74, 6.82, 6.0], "O60": [4.36, 0.34, 5.65], "O61": [9.51, 10.76, 1.37], "O62": [3.49, 7.51, 7.73], "O63": [1.48, 9.86, 3.4], "O64": [1.16, 7.09, 6.46], "O65": [2.97, 2.02, 10.27], "O66": [9.52, 2.61, 5.52], "O67": [2.39, 8.85, 9.79], "O68": [6.97, 10.97, 5.52], "O69": [7.81, 7.06, 4.05], "O70": [10.34, 8.38, 1.8], "O71": [2.74, 4.47, 2.14], "O72": [0.64, 3.54, 9.71], "O73": [1.23, 1.02, 7.15], "O74": [7.97, 8.18, 8.98], "O75": [3.69, 7.66, 4.8], "O76": [0.21, 9.27, 8.04], "O77": [6.46, 6.23, 8.55], "O78": [0.48, 5.0, 0.7], "O79": [8.52, 1.05, 3.35], "O80": [5.72, 9.39, 7.47], "O81": [10.39, -0.08, 5.23], "O82": [10.4, 7.07, 8.55], "O83": [3.71, 9.41, 1.6], "O84": [3.69, 10.89, 8.27], "O85": [8.41, 0.96, 10.11], "O86": [9.07, 6.34, 10.84], "O87": [3.33, 1.05, 2.92], "O88": [9.8, 9.58, 10.03], "O89": [9.45, 5.4, 2.22], "O90": [9.04, 10.43, 7.76], "Zr91": [1.86, 2.72, 3.06], "Zr92": [5.63, 7.43, 3.99], "Zr93": [5.73, 9.27, 1.1], "Zr94": [1.75, 8.39, 4.85], "Zr95": [8.14, 1.14, 1.0], "Zr96": [4.26, 9.05, 9.01], "Zr97": [6.95, 7.81, 7.28], "Zr98": [9.71, 2.69, 3.41], "Zr99": [2.29, 4.18, 0.01], "Zr100": [0.23, 2.64, 8.04], "Zr101": [0.19, 6.7, 1.95], "Zr102": [10.38, 5.26, 9.42], "Zr103": [4.54, 5.3, 1.92], "Zr104": [7.62, 2.53, 8.98], "Zr105": [0.82, 5.32, 5.46], "Zr106": [10.43, 10.3, 3.2], "Zr107": [8.82, 0.69, 6.12], "Zr108": [1.4, 7.54, 8.45], "Zr109": [7.1, 7.05, 10.41], "Hf110": [4.57, 1.44, 9.24]}}, "gap_in_hse06_ev": 5.43, "gap_in_r2scan_ev": 4.22, "levels": [{"charges": "+1/0", "above_valence_edge_in_hse06_ev": 0.96, "below_conduction_edge_in_hse06_ev": 4.47, "above_valence_edge_in_r2scan_ev": 0.17, "notes_on_hse06": ["Here the spin changes on the atoms beside the Hf, and hardly on the Hf itself."]}, {"charges": "0/−1", "above_valence_edge_in_hse06_ev": 4.76, "below_conduction_edge_in_hse06_ev": 0.67, "above_valence_edge_in_r2scan_ev": 3.86, "notes_on_hse06": ["Here a carrier lies mainly on the film's atoms beyond the defect's first neighbours at charge −1, in a trap that the film has anyway or that the defect made."]}], "vertical_levels": [{"from_charge": "+1", "to_charge": "0", "above_valence_edge_in_hse06_ev": 2.69, "below_conduction_edge_in_hse06_ev": 2.74}], "states_in_hse06": [{"charge": "+1", "unpaired_electrons": 1, "carriers": "on or beside the defect", "lowest_of_the_charges_tried_at_fermi_levels": "below 0.96 eV", "formation_energy_in_r2scan_ev": -0.28, "correction_included_in_hse06_ev": 0.18, "bonds_of_the_added_Hf": "O at 1.95, O at 2.01, O at 2.08, O at 2.17, O at 2.23, O at 2.60, O at 2.62 Å", "atoms_with_most_spin": [{"atom": "O32", "spin": 0.89, "from_the_added_atom_angstrom": 2.6, "bonds": "Al at 1.94, Al at 1.96, Hf at 2.62 Å"}], "other_minima": [{"uncorrected_energy_over_this_in_hse06_ev": 0.32, "unpaired_electrons": 1}], "unpaired_electrons_tried_in_either_method": [1], "starts": {"HSE06": 3, "r²SCAN": 8}, "largest_force_ev_per_angstrom": 0.032, "relaxed_positions_of_atoms_that_moved_over_0.15_angstrom": {"Al14": [2.94, 0.43, 6.81], "Al16": [3.14, 3.76, 6.25], "O38": [1.72, 2.43, 1.0], "O65": [3.02, 1.83, 10.12], "Hf110": [4.75, 1.21, 9.45]}}, {"charge": "0", "unpaired_electrons": 0, "lowest_of_the_charges_tried_at_fermi_levels": "above 0.96 eV and below 4.76 eV", "formation_energy_in_r2scan_ev": -0.1, "bonds_of_the_added_Hf": "O at 1.98, O at 2.05, O at 2.17, O at 2.22, O at 2.24, O at 2.41, O at 2.43 Å", "unpaired_electrons_tried_in_either_method": [0], "starts": {"HSE06": 1, "r²SCAN": 9}, "largest_force_ev_per_angstrom": 0.013}, {"charge": "−1", "unpaired_electrons": 1, "carriers": "some trapped elsewhere in the film", "lowest_of_the_charges_tried_at_fermi_levels": "above 4.76 eV", "formation_energy_in_r2scan_ev": 3.75, "correction_included_in_hse06_ev": 0.04, "bonds_of_the_added_Hf": "O at 1.99, O at 2.05, O at 2.19, O at 2.21, O at 2.21, O at 2.42, O at 2.49 Å", "atoms_with_most_spin": [{"atom": "Zr92", "spin": 0.35, "from_the_added_atom_angstrom": 7.3, "bonds": "O at 2.04, O at 2.10, O at 2.13, O at 2.15, O at 2.23, O at 2.29 Å"}, {"atom": "Zr97", "spin": 0.28, "from_the_added_atom_angstrom": 5.7, "bonds": "O at 2.01, O at 2.01, O at 2.03, O at 2.06, O at 2.12 Å"}], "other_minima": [{"uncorrected_energy_over_this_in_hse06_ev": 0.44, "unpaired_electrons": 1}], "unpaired_electrons_tried_in_either_method": [1], "starts": {"HSE06": 2, "r²SCAN": 9}, "largest_force_ev_per_angstrom": 0.043, "relaxed_positions_of_atoms_that_moved_over_0.15_angstrom": {"O46": [4.29, 4.79, 7.18], "O59": [5.7, 6.6, 6.07], "Zr92": [5.68, 7.44, 4.14]}}]}